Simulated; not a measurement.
{"formula": "Sr2Ni5Ge4", "space_group": "Fmmm", "property": "plasma frequency and Fermi velocity", "method": {"name": "r²SCAN", "program": "The DFT code and BoltzTraP2 26.3.1", "known_error": "In our tests on 28 metals, its plasma frequencies missed the measured ones by 13% in the median and were mostly too high, most of all in the magnets Fe and FeSn, at 1.7 and 2.6 times the measured."}, "notes": ["BoltzTraP2 interpolated the bands from 1323 irreducible k-points. The sums over the Fermi surface are at 300 K, without spin–orbit coupling. The plasma frequency is Drude's, unscreened. All electrons are taken to have one mean free path λ, which isn't calculated. Correlations that make electrons heavier are left out."], "caution": "The crystal's structure or ground state is in some doubt; see the notes after the results.", "structure": {"cell": {"a": 5.545, "b": 10.107, "c": 13.495}, "sites": [["Sr", "8i", 0, 0, 0.3614], ["Ni", "4a", 0, 0, 0], ["Ni", "8e", 0.25, 0.25, 0], ["Ni", "8f", 0.25, 0.25, 0.25], ["Ge", "16m", 0, 0.161, 0.1265]], "relaxed_in": "r²SCAN", "starting_structure": "a calculated one from the Alexandria database"}, "values": {"plasma_frequency_eV": 3.73, "rms_fermi_velocity_1e5_m_per_s": 3.67, "resistivity_times_mean_free_path_1e-16_ohm_m2": 13.8, "lowest_plasma_frequency_eV": 3.07, "highest_plasma_frequency_eV": 4.41, "resistivity_times_mean_free_path_along_best_axis_1e-16_ohm_m2": 10.8, "resistivity_times_mean_free_path_along_worst_axis_1e-16_ohm_m2": 19.2}, "ground_state": {"method": "r²SCAN", "program": "dft", "energy_above_hull_meV_per_atom": 69, "magnetic_order": "none"}, "notes_on_the_results": {"notes": ["The plasma frequency is 4.41 eV along c, 3.57 along a and 3.07 along b, with a root mean square of 3.73. On their own k-mesh, these sums have 0.68 states per eV and atom at the Fermi level.", "The resistivity times λ is 10.8 × 10⁻¹⁶ Ω m² along c, 13.9 along a and 19.2 along b, with a harmonic mean of 13.8.", "The remaining notes are on the crystal's structure and ground state.", "Another structure of this formula, one built by analogy with a form of Ba₂Ni₅Ge₄, in space group C2/m, lies 63 meV per atom below the crystal."]}, "run_times": {"this_property": ["r²SCAN single point with band energies, 8 runs (11 atoms, 240 k-points): from 13 s (bands at 90 k-points) to 44 s (bands at 475 k-points) on 16 vCPUs (Intel Xeon), summing to 4.2 min.", "BoltzTraP2, band interpolation and Boltzmann transport, 4 runs (11 atoms, 6 bands): from 3 s (90 irreducible k-points) to 12 s (1,323 irreducible k-points) on 4 vCPUs (AMD EPYC), summing to 23 s.", "Together these used 69 vCPU-minutes."]}}